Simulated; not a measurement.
{"formula": "MnTiN2", "space_group": "I4_1/amd", "property": "relaxed structure and formation energy", "method": {"name": "r²SCAN", "program": "dft", "known_error": "On magnetic metals in our tests, it missed measured formation enthalpies by 0.08 eV per atom and volumes by 2% on average. Its competing phases and elements may have used any of our builds. Put on one zero, their energies agreed within 0.13 meV per atom in nine of ten, but about one magnetic run in fifty ended in another state."}, "notes": ["A learned potential took the relaxation's first steps, and DFT finished it. No distortion of lower symmetry was looked for, except any that an order of spins or orbitals brings, so the crystal may be unstable against one.", "The hull is built from a list of measured and predicted phases of these elements, in the same method. Most of those were relaxed by a learned potential and then loosely by DFT, which in a few left the potential's cell as it was.", "In our tests the cohesive energies of 22 transition metals missed by 0.4 eV per atom on average, and a compound carries its elements' errors in proportion.", "The states at the Fermi level are averaged over about 0.1 eV.", "Our list of phases has no other structure of this formula, so none was compared.", "r²SCAN can give a metal moments that are too large, or that the real one lacks, and can choose the wrong order."], "values": {"formation_energy_eV_per_atom": -1.24, "energy_above_hull_meV_per_atom": 30, "cohesive_energy_eV_per_atom": 5.61, "band_gap_eV": 0.0, "states_at_fermi_level_per_eV_per_atom": 0.3, "unenhanced_sommerfeld_coefficient_mJ_per_K2_per_mol_of_atoms": 0.71, "density_g_per_cm3": 5.68, "volume_Å3_per_atom": 9.55, "magnetic_order": "ferromagnetic", "kind_of_order_is_decided_in_this_method": true, "net_moment_μB_per_formula_unit": 3.7, "dimensions_of_bonding": 3, "is_polar": false, "nearest_neighbours_Å": {"Mn–N": 2.09, "Ti–N": 2.09}, "neighbours": {"Mn": "6 N (4 at 2.09 and 2 at 2.24 Å), 8 Ti (4 at 2.96 and 4 at 3.02 Å) and 4 Mn at 3.02 Å [MnN₆ octahedron]", "Ti": "6 N (4 at 2.09 and 2 at 2.13 Å), 8 Mn (4 at 2.96 and 4 at 3.02 Å) and 4 Ti at 3.02 Å [TiN₆ octahedron]", "N": "3 Ti (2 at 2.09 and 1 at 2.13 Å) and 3 Mn (2 at 2.09 and 1 at 2.24 Å)"}, "lowest_mixture_of_other_formulas": [{"formula": "Ti9N10", "space_group": "P-1", "share_of_atoms": 0.528, "formation_energy_eV_per_atom": -1.882, "structure_is_from": "our own calculations"}, {"formula": "MnN", "space_group": "Fm-3m", "share_of_atoms": 0.333, "formation_energy_eV_per_atom": -0.587, "structure_is_from": "the Materials Project"}, {"formula": "Mn3N2", "space_group": "I4/mmm", "share_of_atoms": 0.139, "formation_energy_eV_per_atom": -0.585, "structure_is_from": "the Materials Project"}], "energy_above_that_mixture_meV_per_atom": 30}, "structure": {"origin_choice": 2, "cell": {"a": 4.181, "c": 8.744}, "sites": [["Mn", "4a", 0, 0.75, 0.125], ["Ti", "4b", 0, 0.25, 0.375], ["N", "8e", 0, 0.25, 0.1315]], "relaxed_in": "r²SCAN", "before_relaxation": {"source": "a calculated one from the Alexandria database", "space_group": "I4_1/amd", "origin_choice": 2, "cell": {"a": 4.225, "c": 8.451}, "sites": [["Mn", "4a", 0, 0.75, 0.125], ["Ti", "4b", 0, 0.25, 0.375], ["N", "8e", 0, 0.25, 0.1267]]}}, "notes_on_the_results": {"notes": ["Through its 6 N, Mn shares edges with 4 Mn and 8 Ti, and corners with 4 Mn (Mn–N–Mn 177°) and 2 Ti. Through its 6 N, Ti shares edges with 8 Mn and 4 Ti, and corners with 2 Mn and 4 Ti (Ti–N–Ti 177°).", "The formation energy is relative to antiferromagnetic δ-Mn (lower in r²SCAN than its usual form), ω-Ti (lower in r²SCAN than its usual form) and N₂ molecules."]}, "run_times": {"relaxation_and_ground_state": ["The learned potential PET-OMat, first guess at the structure, which DFT may not use (8 atoms): 10 s on 4 vCPUs (AMD EPYC).", "r²SCAN single point, 5 runs (8 atoms, spin-polarised): from 8 s (128 k-points) to 18 s (1,152 k-points) on 4 vCPUs (AMD EPYC), summing to 60 s.", "r²SCAN single point, 6 runs (spin-polarised): from 8 s (16 atoms, 300 k-points, light settings) to 34 s (32 atoms, 216 k-points, light settings) on 16 vCPUs (AMD EPYC), summing to 90 s.", "r²SCAN relaxation, 6 runs (spin-polarised): from 7 s (8 atoms, 600 k-points, 2 steps) to 26 s (16 atoms, 576 k-points, 5 steps) on 16 vCPUs (AMD EPYC), summing to 98 s.", "r²SCAN single point with band energies (8 atoms, 1,152 k-points, bands at 278 k-points, spin-polarised): 12 s on 16 vCPUs (AMD EPYC).", "Together these used 58 vCPU-minutes."]}}